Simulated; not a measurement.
{"formula": "Ru4CuAl5", "space_group": "P4/mmm", "property": "relaxed structure and formation energy", "method": {"name": "r²SCAN", "program": "dft", "known_error": "On alloys and other crystals with few anions or none in our tests, it missed measured formation enthalpies by 0.05 eV per atom and volumes by 1.5% on average. Its competing phases and elements may have used any of our builds. Put on one zero, their energies agreed within 0.13 meV per atom in nine of ten, but about one magnetic run in fifty ended in another state."}, "notes": ["A learned potential took the relaxation's first steps, and DFT finished it. No distortion of lower symmetry was looked for, except any that an order of spins or orbitals brings, so the crystal may be unstable against one.", "The hull is built from a list of measured and predicted phases of these elements, in the same method. Most of those were relaxed by a learned potential and then loosely by DFT, which in a few left the potential's cell as it was.", "In our tests the cohesive energies of 22 transition metals missed by 0.4 eV per atom on average, and a compound carries its elements' errors in proportion.", "The states at the Fermi level are averaged over about 0.1 eV.", "A label such as Ru1 counts that element's sites, in the structure's order.", "The formation energy is relative to hcp Ru, fcc Cu and fcc Al.", "Our list of phases has no other structure of this formula, so none was compared."], "values": {"formation_energy_eV_per_atom": -0.662, "energy_above_hull_meV_per_atom": 40, "cohesive_energy_eV_per_atom": 5.37, "band_gap_eV": 0.0, "states_at_fermi_level_per_eV_per_atom": 0.6, "unenhanced_sommerfeld_coefficient_mJ_per_K2_per_mol_of_atoms": 1.4, "density_g_per_cm3": 7.57, "volume_Å3_per_atom": 13.22, "magnetic_order": "none", "dimensions_of_bonding": 3, "is_polar": false, "nearest_neighbours_Å": {"Ru–Al": 2.5, "Cu–Al": 2.61}, "neighbours": {"Ru1": "8 Al (4 at 2.50 and 4 at 2.62 Å), 1 Cu at 2.82 Å and 5 Ru (1 at 2.99 and 4 at 3.01 Å)", "Ru2": "8 Al at 2.59 Å and 6 Ru (1 at 2.96, 1 at 2.99 and 4 at 3.01 Å)", "Cu": "8 Al at 2.61 Å, 2 Ru at 2.82 Å and 4 Cu at 3.01 Å", "Al1": "8 Ru at 2.59 Å and 6 Al (2 at 2.95 and 4 at 3.01 Å)", "Al2": "4 Ru at 2.50 Å, 4 Cu at 2.61 Å and 6 Al (1 at 2.83, 1 at 3.00 and 4 at 3.01 Å)", "Al3": "8 Ru (4 at 2.59 and 4 at 2.62 Å) and 6 Al (1 at 2.83, 1 at 2.95 and 4 at 3.01 Å)"}, "lowest_mixture_of_other_formulas": [{"formula": "Ru5CuAl6", "space_group": "Immm", "share_of_atoms": 0.6, "formation_energy_eV_per_atom": -0.708, "structure_is_from": "Alexandria"}, {"formula": "Ru3CuAl4", "space_group": "Pmmm", "share_of_atoms": 0.4, "formation_energy_eV_per_atom": -0.694, "structure_is_from": "Alexandria"}], "energy_above_that_mixture_meV_per_atom": 40}, "structure": {"cell": {"a": 3.012, "c": 14.564}, "sites": [["Ru", "2g", 0, 0, 0.1933], ["Ru", "2g", 0, 0, 0.3984], ["Cu", "1a", 0, 0, 0], ["Al", "1d", 0.5, 0.5, 0.5], ["Al", "2h", 0.5, 0.5, 0.1031], ["Al", "2h", 0.5, 0.5, 0.2976]], "relaxed_in": "r²SCAN", "before_relaxation": {"source": "a calculated one from the Alexandria database", "space_group": "P4/mmm", "cell": {"a": 3.042, "c": 14.672}, "sites": [["Ru", "2g", 0, 0, 0.1932], ["Ru", "2g", 0, 0, 0.3988], ["Cu", "1a", 0, 0, 0], ["Al", "1d", 0.5, 0.5, 0.5], ["Al", "2h", 0.5, 0.5, 0.1041], ["Al", "2h", 0.5, 0.5, 0.2978]]}}, "notes_on_the_results": {"notes": ["No lower state came from starting with parallel or opposed spins."]}, "run_times": {"relaxation_and_ground_state": ["The learned potential PET-MAD, first guess at the structure, which DFT may not use (10 atoms): 15 s on 4 vCPUs (AMD EPYC).", "r²SCAN single point, 10 runs: from 9 s (10 atoms, 256 k-points, light settings) to 45 s (20 atoms, 128 k-points, spin-polarised, light settings) on 4 vCPUs, summing to 3.8 min.", "r²SCAN single point (20 atoms, 128 k-points, spin-polarised, light settings): 9 s on 16 vCPUs (AMD EPYC).", "r²SCAN relaxation (10 atoms, 288 k-points, 5 steps): 16 s on 4 vCPUs (Intel Xeon).", "r²SCAN relaxation (10 atoms, 676 k-points, 4 steps): 10 s on 16 vCPUs (AMD EPYC).", "r²SCAN single point with band energies (10 atoms, 324 k-points, bands at 169 k-points): 7 s on 16 vCPUs (AMD EPYC).", "Together these used 24 vCPU-minutes."]}}